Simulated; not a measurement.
{"formula": "Co3Ru", "space_group": "P-6m2", "property": "magnetocrystalline anisotropy and orbital moments", "method": {"name": "r²SCAN with spin–orbit coupling, in the projected form, by second variation, summed by tetrahedra", "program": "dft", "known_error": "On 20 ferromagnetic metals in our tests, given their measured structures and orders, it had the measured easy direction for 16 and the anisotropy constant within a factor of two for 10, but another order can reverse its sign. r²SCAN has no unique form for spins that can tilt. On 60 random magnets with small cells, in the DFT code but with smearing, older PAW data and coarser k-meshes, the spin–orbit part in its multicollinear form, which we trust less, differed from the projected form's by a median of 21%, and had the other sign for 6. In the projected form, second variation came within 10% of self-consistent runs for 56 of the 58 of those that had both."}, "notes": ["The anisotropy is for 0 K, and includes the dipolar energy. We haven't tested the orbital moments against measurements.", "The remaining notes are on the crystal's structure and ground state.", "r²SCAN puts the magnetic metals Cr, Fe and Co too low in energy beside many of their compounds, so one that has been made can seem unstable, most of all where that element is among its competing phases.", "r²SCAN can give a metal moments that are too large, or that the real one lacks, and can choose the wrong order."], "caution": "The crystal's structure or ground state is in some doubt; see the notes after the results.", "structure": {"cell": {"a": 2.574, "c": 8.062}, "sites": [["Co", "1a", 0, 0, 0], ["Co", "2h", "1/3", "2/3", 0.2428], ["Ru", "1b", 0, 0, 0.5]], "relaxed_in": "r²SCAN", "starting_structure": "an ordered model of a disordered alloy, made by putting other elements into a structure from the Materials Project or the Crystallography Open Database and relaxing it with the learned potential PET-OMat"}, "values": {"anisotropy_constant_MJ_per_m3": 0.65, "anisotropy_energy_meV_per_magnetic_atom": 0.063, "easy_axis": "c", "direction_is_clear_of_the_k_point_error": true, "orbital_moments_μB": {"spins along c": {"Co1": 0.104, "Co2": 0.087}, "spins along a": {"Co1": 0.083, "Co2": 0.079}}}, "ground_state": {"method": "r²SCAN", "program": "dft", "energy_above_hull_meV_per_atom": 150, "magnetic_order": "antiferromagnetic"}, "notes_on_the_results": {"notes": ["In the calculated order, spins are parallel out to 3.92 Å, and opposed in all of the Co2–Co2 pairs at 4.15 Å and in none of the Co1–Co2 pairs at 4.39 Å. An element's sites are numbered as they come in the structure. The real crystal's pattern can be another.", "Spin–orbit coupling is added to the collinear state by second variation. In r²SCAN the spin moments within atomic spheres are Co1 ±1.94, Co2 ±1.87 μB.", "The easy axis is c. Spins at right angles to it, along a, cost 0.063 meV per magnetic atom more, so K = 0.65 MJ/m³, to within about 0.03 from the k-points and how they are summed.", "In meV per magnetic atom, the energy along a less that along c is made of +0.150 from spin–orbit coupling in second variation with smearing, −0.001 from removing the smearing and −0.086 from the dipolar fields between the atoms (without a sample's shape). Half the change in each element's spin–orbit energy is Co +0.114, Ru +0.032. That splits what two elements cause together equally between them, and would add up to the first part if second order were exact.", "Orbital moments are means over a site's atoms, projected on orthogonalised (Löwdin) atomic orbitals, in second variation, and positive where parallel to the atom's spin.", "The dipolar part is summed over the spin density of the run without spin–orbit coupling. It leaves out each atom's field on itself, taking an atom to be all the points that lie nearest to it. With touching spheres as the atoms, it would be −0.085 meV per magnetic atom, in place of −0.086.", "In its projected form, r²SCAN sees the spin density only along the direction that is being tested, so a tilt of the spins away from that direction has no exchange field.", "The finest k-mesh has 4,704 points. The directions' energies are summed on it by tetrahedra, which have no smearing but converge more slowly with the k-mesh. The density, the spin and orbital moments and the elements' shares have a Gaussian smearing of 0.1 eV. The PAW data and the cutoff, of 561 eV, are the defaults of the DFT code.", "The remaining notes are on the crystal's structure and ground state.", "Another structure of this formula, one built by analogy with a form of RuIr₃, in space group I4/mmm, lies 11 meV per atom below the crystal."]}, "run_times": {"this_property": ["r²SCAN single point (8 atoms, 588 k-points, spin-polarised): 23 s on 4 vCPUs (Intel Xeon).", "NumPy and SciPy, dipolar sum over the spin density: 3 s on 4 vCPUs (Intel Xeon).", "r²SCAN single point with force-theorem magnetic anisotropy, continued from the converged state (8 atoms, 588 k-points, 4,704-point k-mesh for the non-self-consistent bands, spin-polarised): 3.5 min on 4 vCPUs (Intel Xeon).", "Together these used 16 vCPU-minutes."]}}